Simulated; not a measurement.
{"material": "Ti on InGaAs₂(110)", "family": "semiconductors under one contact", "design": {"semiconductor": "InGaAs2", "face": "(110)", "contact": "Ti"}, "name": "Ti on InGaAs₂(110)", "semiconductor": "InGaAs2", "semiconductor_face": "(110)", "contact": "Ti", "contact_structure": "hcp", "contact_space_group": "P6_3/mmc", "spin": "none, so any magnetic order is left out", "terminating_element": null, "segregated_element": null, "method": "Periodic cells of alternating semiconductor and contact, each with two interfaces and its own orientation of the contact, which takes the strain. The learned potential PET-MAD chose each cell's endings and arrangement. Our DFT code then relaxed all but the semiconductor's middle in r²SCAN (PAW, 480 eV). A barrier joins r²SCAN's Fermi level to the bulk's HSE06 band edges through the electrostatic potential in that middle, with spin–orbit coupling in the valence edge. It and the interface energy are means of the cell's two interfaces. The interface energy is against the bulk semiconductor and the strained contact, whose strain energy is the learned potential's, at the chemical potentials given, which are in the middle of any range that is left free, and against the pure element for any added atoms. That with no reservoir has each cell at the potentials that favour it least, of those that the two crystals allow with the difference between the two mixed elements held as given. A relaxation has settled once its forces are under 0.12 eV/Å and the next step promises under 0.03 eV, or once they are under 0.35 eV/Å and two steps have gained under 0.03 eV.", "check_against_measurements": {"summary": "The calculated electron barriers were compared with 84 published values, for cleanly laid metals and a few silicides on 16 semiconductors, and their difference between two semiconductors under one contact was 0.42 eV off (root mean square), or 0.38 eV without two partly finished cases. Diamond, SiC, GaN and ZnO were then set aside, as their barriers had been 0.6 to 1.2 eV off in separate checks of changing the contact, and on the other eleven it was 0.30 eV off, against 0.58 eV for predicting none, with barriers that were 0.16 eV too low on average, and nearly 0.4 eV on ZnS, ZnTe and CdTe. The difference between two contacts on one III–V crystal was worse than predicting none, and so was that between two nitrides or other such compounds on Si or Ge. On Ge, counting a later comparison, six of the seven contacts that were calculated under 0.35 eV measure 0.49 to 0.60. The ordered alloys, InAs, GaSb, AlSb, AlP, BP, BAs, BeTe, CdSe, the polar faces of CdS, compound contacts on any of these but Si and Ge, hole barriers, interface energies and the effect of changing the face are unchecked.", "properties": {"electron barrier": {"bar": "missed, with an error in a change of 0.42 eV, against a bar of 0.40 and 1.50 for predicting no change, once two partly finished cases are counted", "least_change_taken_as_resolved": "0.45 eV"}}, "failed": {"a barrier's change between two contacts on one III–V crystal": "an error in a change of 0.22 eV, against a bar of 0.40 and 0.17 for predicting no change", "a barrier's change between two nitrides or other such compounds on Si or Ge": "an error in a change of 0.36 eV, against a bar of 0.40 and 0.26 for predicting no change"}}, "notes": ["arsenic's chemical potential is against its layers as r²SCAN relaxed them, which lie much further apart than in grey arsenic", "every interface is clean and at 0 K; the search lets the outer 3 to 4 Å of each crystal mix, which for a reactive metal can take up most or all of the contact, as that may be only 11 Å thick", "the search is short and can miss the lowest arrangement, and the barriers have no image lowering or band bending", "the k-mesh is shifted to leave out the zone's centre, so states at a band's very edge aren't sampled; a negative barrier means that the Fermi level lies in the band, and its size is rough", "VASP supplied the band edges' small steps from the k-mesh to the true extrema, and the spin–orbit shift", "the two mixed elements' chemical potentials differ as the energies of formation of InAs and GaAs do, or as nearly as the contact allows", "InGaAs₂ is an ordered crystal, which stands for the alloy with equal parts"], "caution": "Some of these results are doubtful; see the notes after them.", "electron_barrier_eV": -0.23, "hole_barrier_eV": 0.75, "hse06_band_gap_eV": 0.52, "interface_energy_J_per_m2": -0.92, "interface_energy_with_no_reservoir_J_per_m2": -0.8, "values_are": "means over the cells", "cells_without_a_result": 0, "barrier_standard_error_eV": 0.12, "barrier_standard_error_is": "from the difference between a cell's two interfaces", "chemical_potentials_against_the_elements_eV": {"In": -0.36, "Ga": -0.49, "As": -0.36, "Ti": 0.0}, "cells": [{"contact_face": "(10-11)", "contact_strains_percent": [5.4, 0.2], "area_angstrom2": 98.4, "formula": "As47Ga19In22Ti73", "electron_barrier_eV": -0.28, "hole_barrier_eV": 0.8, "interface_energy_J_per_m2": -0.84, "rough_electron_barriers_at_the_semiconductors_upper_and_lower_faces_from_the_field_in_its_middle_eV": [-0.09, -0.48], "depth_of_the_deepest_atom_whose_bonding_differs_from_the_bulks_angstrom": 4.2, "k_mesh": [4, 2, 1], "largest_force_eV_per_angstrom": 0.081, "relaxation_settled": true, "thickest_mixed_layer_angstrom": 3.7, "contact_atoms": 73, "contact_atoms_over_3.6_angstrom_from_the_semiconductors": 29, "structure_from_the_learned_potential": {"lattice_angstrom": [[4.154, 5.92, 0.0], [-12.462, 5.92, 0.0], [-3.919, 2.944, 34.834]], "species": ["Ti", "Ti", "Ti", "Ti", "Ti", "Ti", "Ti", "Ti", "Ti", "Ti", "Ti", "Ti", "As", "Ti", "As", "As", "Ti", "Ti", "Ti", "Ti", "Ti", "As", "Ti", "Ti", "Ti", "Ti", "Ti", "As", "Ti", "In", "As", "As", "As", "In", "As", "In", "In", "Ga", "As", "Ga", "Ga", "Ga", "As", "As", "As", "As", "In", "As", "In", "As", "In", "As", "In", "Ga", "As", "Ga", "As", "Ga", "As", "Ga", "As", "As", "In", "As", "In", "As", "In", "As", "In", "Ga", "As", "Ga", "As", "Ga", "As", "Ga", "As", "As", "In", "As", "In", "As", "In", "As", "In", "Ga", "As", "Ga", "As", "Ga", "As", "Ga", "As", "In", "As", "In", "As", "As", "In", "In", "As", "Ti", "In", "In", "Ga", "As", "Ga", "Ti", "As", "Ti", "Ga", "Ti", "Ti", "Ti", "As", "As", "Ti", "Ti", "Ti", "Ti", "As", "Ti", "Ti", "Ti", "As", "Ti", "Ti", "Ti", "Ti", "Ti", "Ti", "Ti", "Ti", "Ti", "Ti", "Ti", "Ti", "Ti", "Ti", "Ti", "Ti", "Ti", "Ti", "Ti", "Ti", "Ti", "Ti", "Ti", "Ti", "Ti", "Ti", "Ti", "Ti", "Ti", "Ti", "Ti", "Ti", "Ti", "Ti", "Ti", "Ti"], "cartesian_positions_angstrom": [[-8.567, 12.024, -14.941], [-7.826, 5.991, -14.23], [-1.714, 6.219, -14.533], [-8.152, 9.146, -14.538], [-1.752, 9.214, -14.178], [-4.922, 6.031, -14.539], [-0.837, 3.171, -14.296], [-4.587, 8.655, -14.298], [-10.355, 4.936, -13.392], [-3.356, 1.687, -13.924], [-10.63, 7.879, -14.041], [1.522, 4.773, -13.83], [-3.218, 4.368, -13.598], [-6.362, 8.016, -12.57], [-6.173, 5.284, -12.35], [-1.294, 7.327, -12.289], [-0.479, 0.34, -12.27], [-9.013, 9.327, -11.903], [-3.891, 6.646, -11.852], [-8.325, 6.384, -11.448], [-4.036, 9.616, -11.777], [-1.85, 2.397, -11.875], [0.477, 3.322, -11.666], [-4.375, 3.541, -11.44], [0.911, 6.172, -11.329], [-6.605, 10.74, -10.617], [-1.726, 4.942, -11.431], [-10.653, 7.116, -11.593], [-6.111, 5.337, -9.793], [-6.166, 8.119, -9.898], [-8.992, 11.169, -9.837], [-3.574, 5.206, -9.618], [-8.568, 4.849, -9.353], [-2.478, 8.278, -9.752], [-0.14, 4.646, -9.448], [-3.203, 2.423, -9.239], [-10.396, 8.95, -9.281], [-8.327, 11.846, -7.371], [-6.14, 7.244, -7.392], [-8.272, 5.976, -7.163], [-4.023, 5.945, -7.192], [-0.036, 5.84, -7.246], [-10.376, 7.297, -7.279], [-2.017, 7.348, -7.313], [-2.118, 1.332, -7.199], [-8.308, 4.557, -5.193], [-6.231, 8.88, -5.193], [-4.154, 4.557, -5.193], [-6.231, 2.96, -5.193], [-8.308, 10.478, -5.193], [-10.385, 8.88, -5.193], [0.0, 4.557, -5.193], [-2.077, 2.96, -5.193], [-8.308, 5.92, -3.116], [-6.231, 7.283, -3.116], [-4.154, 5.92, -3.116], [-2.077, 7.283, -3.116], [-12.462, 5.92, -3.116], [-10.385, 7.283, -3.116], [0.0, 5.92, -3.116], [-2.077, 1.363, -3.116], [-8.308, 4.557, -1.038], [-6.231, 8.88, -1.038], [-4.154, 4.557, -1.038], [-6.231, 2.96, -1.038], [-8.308, 10.478, -1.038], [-10.385, 8.88, -1.038], [0.0, 4.557, -1.038], [-2.077, 2.96, -1.038], [-8.308, 5.92, 1.038], [-6.231, 7.283, 1.038], [-4.154, 5.92, 1.038], [-2.077, 7.283, 1.038], [-12.462, 5.92, 1.038], [-10.385, 7.283, 1.038], [0.0, 5.92, 1.038], [-2.077, 1.363, 1.038], [-8.308, 4.557, 3.116], [-6.231, 8.88, 3.116], [-4.154, 4.557, 3.116], [-2.077, 8.88, 3.116], [-8.308, 10.478, 3.116], [-10.385, 8.88, 3.116], [0.0, 4.557, 3.116], [-2.077, 2.96, 3.116], [-8.308, 5.92, 5.193], [-6.231, 7.283, 5.193], [-4.154, 5.92, 5.193], [-2.077, 7.283, 5.193], [-12.462, 5.92, 5.193], [-10.385, 7.283, 5.193], [0.0, 5.92, 5.193], [-2.077, 1.363, 5.193], [-1.174, 3.726, 6.491], [-3.8, 4.662, 7.232], [-5.982, 3.035, 7.208], [-8.355, 10.42, 7.259], [-8.422, 4.363, 7.245], [-6.347, 8.529, 7.51], [-10.17, 8.467, 7.523], [0.01, 3.583, 8.933], [-2.72, 3.583, 9.246], [-9.338, 6.089, 9.148], [-3.791, 6.564, 9.352], [-9.016, 10.832, 9.619], [1.707, 7.018, 9.727], [-6.487, 6.24, 9.617], [-3.611, 9.628, 9.715], [-1.158, 8.447, 9.819], [-0.413, 5.703, 10.348], [-7.348, 8.631, 10.158], [-0.944, 2.725, 11.132], [-10.5, 8.259, 10.449], [-5.274, 4.651, 11.404], [-11.925, 6.556, 11.822], [-2.533, 4.782, 11.535], [-5.989, 10.636, 11.661], [-5.311, 7.748, 11.688], [-2.37, 7.404, 11.896], [-3.677, 2.387, 11.88], [1.068, 3.865, 12.327], [-8.007, 6.534, 11.768], [2.127, 6.173, 12.105], [-8.74, 9.724, 12.03], [-7.644, 3.879, 12.3], [-0.682, 5.526, 13.439], [-0.412, 2.248, 13.872], [-7.047, 8.522, 13.782], [-5.596, 3.094, 13.969], [-6.229, 5.853, 13.76], [-7.765, 11.334, 14.087], [-3.572, 4.943, 13.911], [-9.936, 7.542, 13.67], [-4.22, 7.898, 14.213], [-9.076, 4.824, 14.277], [1.923, 4.861, 14.507], [-3.107, 1.653, 14.463], [-7.216, 3.758, 16.157], [-7.829, 6.764, 15.997], [-8.786, 9.521, 15.922], [-1.052, 0.814, 16.277], [-1.697, 3.925, 15.833], [-2.166, 6.853, 15.726], [-5.95, 8.967, 16.361], [-10.597, 6.174, 16.237], [0.89, 2.935, 16.352], [0.36, 5.919, 16.591], [-4.382, 3.048, 16.64], [-5.051, 5.952, 16.26], [-8.857, 5.054, 18.183], [-9.376, 7.937, 18.016], [2.215, 4.774, 18.435], [-2.295, 1.829, 18.502], [-3.303, 5.15, 18.182], [-4.033, 8.026, 18.304], [-7.44, 10.234, 18.363], [-11.904, 7.138, 18.57], [-0.72, 4.112, 18.463], [-1.368, 7.11, 18.424], [-6.094, 4.301, 18.493], [-6.81, 7.08, 18.687]]}, "structure_relaxed_in_r2scan": {"lattice_angstrom": [[4.154, 5.92, 0.0], [-12.462, 5.92, 0.0], [-3.59, 2.889, 34.889]], "species": ["Ti", "Ti", "Ti", "Ti", "Ti", "Ti", "Ti", "Ti", "Ti", "Ti", "Ti", "Ti", "As", "Ti", "As", "As", "Ti", "Ti", "Ti", "Ti", "Ti", "As", "Ti", "Ti", "Ti", "Ti", "Ti", "As", "Ti", "In", "As", "As", "As", "In", "As", "In", "In", "Ga", "As", "Ga", "Ga", "Ga", "As", "As", "As", "As", "In", "As", "In", "As", "In", "As", "In", "Ga", "As", "Ga", "As", "Ga", "As", "Ga", "As", "As", "In", "As", "In", "As", "In", "As", "In", "Ga", "As", "Ga", "As", "Ga", "As", "Ga", "As", "As", "In", "As", "In", "As", "In", "As", "In", "Ga", "As", "Ga", "As", "Ga", "As", "Ga", "As", "In", "As", "In", "As", "As", "In", "In", "As", "Ti", "In", "In", "Ga", "As", "Ga", "Ti", "As", "Ti", "Ga", "Ti", "Ti", "Ti", "As", "As", "Ti", "Ti", "Ti", "Ti", "As", "Ti", "Ti", "Ti", "As", "Ti", "Ti", "Ti", "Ti", "Ti", "Ti", "Ti", "Ti", "Ti", "Ti", "Ti", "Ti", "Ti", "Ti", "Ti", "Ti", "Ti", "Ti", "Ti", "Ti", "Ti", "Ti", "Ti", "Ti", "Ti", "Ti", "Ti", "Ti", "Ti", "Ti", "Ti", "Ti", "Ti", "Ti", "Ti", "Ti"], "cartesian_positions_angstrom": [[-8.667, 11.932, -14.921], [-7.908, 5.902, -14.313], [-1.636, 6.066, -14.488], [-8.191, 9.071, -14.545], [-2.072, 9.029, -14.242], [-4.985, 5.832, -14.543], [-0.901, 3.025, -14.303], [-4.743, 8.549, -14.208], [-10.463, 4.84, -13.413], [-3.394, 1.632, -13.875], [-10.69, 7.806, -14.107], [1.411, 4.69, -13.822], [-3.2, 4.28, -13.577], [-6.479, 7.961, -12.56], [-6.262, 5.192, -12.411], [-1.369, 7.319, -12.284], [-0.58, 0.267, -12.236], [-9.08, 9.292, -11.967], [-3.976, 6.634, -11.856], [-8.415, 6.325, -11.504], [-4.104, 9.542, -11.698], [-1.914, 2.33, -11.855], [0.42, 3.23, -11.643], [-4.432, 3.529, -11.462], [0.832, 6.125, -11.295], [-6.742, 10.713, -10.525], [-1.752, 4.901, -11.44], [-10.734, 7.0, -11.676], [-6.223, 5.242, -9.861], [-6.078, 8.046, -9.92], [-9.135, 11.171, -9.799], [-3.67, 5.207, -9.629], [-8.68, 4.886, -9.354], [-2.496, 8.225, -9.734], [-0.206, 4.57, -9.418], [-3.184, 2.459, -9.253], [-10.401, 8.86, -9.341], [-8.319, 11.834, -7.406], [-6.148, 7.242, -7.384], [-8.263, 5.972, -7.184], [-4.035, 5.921, -7.216], [-0.028, 5.823, -7.27], [-10.36, 7.309, -7.272], [-2.023, 7.328, -7.295], [-2.121, 1.328, -7.198], [-8.308, 4.557, -5.193], [-6.231, 8.88, -5.193], [-4.154, 4.557, -5.193], [-6.231, 2.96, -5.193], [-8.308, 10.478, -5.193], [-10.385, 8.88, -5.193], [0.0, 4.557, -5.193], [-2.077, 2.96, -5.193], [-8.308, 5.92, -3.116], [-6.231, 7.283, -3.116], [-4.154, 5.92, -3.116], [-2.077, 7.283, -3.116], [-12.462, 5.92, -3.116], [-10.385, 7.283, -3.116], [0.0, 5.92, -3.116], [-2.077, 1.363, -3.116], [-8.308, 4.557, -1.038], [-6.231, 8.88, -1.038], [-4.154, 4.557, -1.038], [-6.231, 2.96, -1.038], [-8.308, 10.478, -1.038], [-10.385, 8.88, -1.038], [0.0, 4.557, -1.038], [-2.077, 2.96, -1.038], [-8.308, 5.92, 1.038], [-6.231, 7.283, 1.038], [-4.154, 5.92, 1.038], [-2.077, 7.283, 1.038], [-12.462, 5.92, 1.038], [-10.385, 7.283, 1.038], [0.0, 5.92, 1.038], [-2.077, 1.363, 1.038], [-8.308, 4.557, 3.116], [-6.231, 8.88, 3.116], [-4.154, 4.557, 3.116], [-2.077, 8.88, 3.116], [-8.308, 10.478, 3.116], [-10.385, 8.88, 3.116], [0.0, 4.557, 3.116], [-2.077, 2.96, 3.116], [-8.308, 5.92, 5.193], [-6.231, 7.283, 5.193], [-4.154, 5.92, 5.193], [-2.077, 7.283, 5.193], [-12.462, 5.92, 5.193], [-10.385, 7.283, 5.193], [0.0, 5.92, 5.193], [-2.077, 1.363, 5.193], [-1.317, 3.795, 6.469], [-3.924, 4.601, 7.226], [-6.18, 2.961, 7.292], [-8.312, 10.367, 7.289], [-8.479, 4.704, 7.402], [-6.252, 8.513, 7.621], [-10.178, 8.477, 7.461], [-0.103, 3.82, 8.877], [-2.723, 3.558, 9.287], [-9.728, 6.191, 9.318], [-4.015, 6.626, 9.194], [-8.29, 10.928, 9.787], [2.009, 7.107, 9.869], [-6.679, 6.074, 9.774], [-3.664, 9.509, 9.619], [-1.032, 8.426, 9.837], [-0.176, 5.851, 10.424], [-7.57, 8.441, 10.176], [-0.758, 2.902, 11.229], [-10.465, 9.037, 10.18], [-5.222, 4.64, 11.41], [-10.995, 7.22, 12.033], [-2.462, 4.836, 11.542], [-6.216, 10.541, 11.616], [-5.452, 7.737, 11.753], [-2.394, 7.394, 11.714], [-3.513, 2.367, 11.933], [1.069, 4.422, 12.205], [-8.235, 6.517, 11.999], [2.883, 6.176, 12.028], [-8.775, 9.413, 12.321], [-7.626, 3.803, 12.277], [-0.503, 6.007, 13.477], [0.165, 2.637, 13.937], [-6.91, 8.416, 13.965], [-5.428, 2.914, 13.89], [-6.173, 5.723, 13.853], [-7.56, 11.448, 13.957], [-3.335, 4.748, 14.016], [-9.599, 7.518, 14.4], [-4.016, 7.71, 14.183], [-8.953, 4.593, 14.341], [2.207, 4.728, 14.51], [-2.557, 1.76, 14.385], [-7.062, 3.651, 16.153], [-7.627, 6.556, 16.127], [-8.385, 9.621, 16.095], [-0.718, 0.729, 16.185], [-1.417, 3.828, 15.99], [-2.051, 6.776, 15.911], [-5.626, 8.706, 16.516], [-10.411, 5.746, 16.41], [1.269, 2.872, 16.484], [0.645, 5.856, 16.41], [-4.147, 2.942, 16.523], [-4.843, 5.872, 16.332], [-8.557, 4.849, 18.291], [-9.222, 7.737, 18.028], [2.495, 4.709, 18.421], [-2.118, 1.762, 18.443], [-3.06, 4.991, 18.21], [-3.691, 7.839, 18.389], [-7.08, 9.99, 18.555], [-11.812, 6.862, 18.612], [-0.414, 4.028, 18.494], [-0.969, 6.927, 18.437], [-5.836, 4.129, 18.527], [-6.527, 6.925, 18.728]]}}, {"contact_face": "(0001)", "contact_strains_percent": [-5.6, -6.8], "area_angstrom2": 98.4, "formula": "As47Ga23In22Ti89", "electron_barrier_eV": -0.17, "hole_barrier_eV": 0.69, "interface_energy_J_per_m2": -1.29, "rough_electron_barriers_at_the_semiconductors_upper_and_lower_faces_from_the_field_in_its_middle_eV": [-0.08, -0.27], "depth_of_the_deepest_atom_whose_bonding_differs_from_the_bulks_angstrom": 4.3, "k_mesh": [4, 2, 1], "largest_force_eV_per_angstrom": 0.099, "relaxation_settled": true, "thickest_mixed_layer_angstrom": 3.8, "contact_atoms": 89, "contact_atoms_over_3.6_angstrom_from_the_semiconductors": 35, "structure_from_the_learned_potential": {"lattice_angstrom": [[-8.308, 0.0, 0.0], [-4.154, -11.84, 0.0], [-2.879, 2.4, 37.084]], "species": ["Ti", "Ti", "Ti", "Ti", "Ti", "Ti", "Ti", "Ti", "Ti", "Ti", "Ti", "Ti", "Ti", "Ti", "Ti", "Ga", "As", "As", "Ti", "As", "Ti", "Ti", "Ti", "Ga", "Ti", "Ti", "Ti", "Ti", "As", "Ga", "As", "As", "Ti", "Ti", "Ti", "Ti", "In", "As", "Ti", "As", "In", "In", "As", "In", "As", "Ga", "Ga", "As", "Ga", "Ga", "As", "As", "In", "As", "In", "As", "In", "As", "In", "Ga", "As", "Ga", "As", "Ga", "As", "Ga", "As", "As", "In", "As", "In", "As", "In", "As", "In", "Ga", "As", "Ga", "As", "Ga", "As", "Ga", "As", "As", "In", "As", "In", "As", "In", "As", "In", "Ga", "As", "Ga", "As", "Ga", "As", "Ga", "As", "As", "As", "As", "In", "In", "In", "In", "In", "As", "Ga", "Ga", "Ti", "In", "Ga", "Ti", "Ti", "Ti", "Ga", "Ti", "Ti", "As", "Ti", "As", "As", "Ti", "Ti", "Ti", "Ti", "Ti", "Ti", "Ti", "As", "As", "Ti", "Ti", "As", "As", "Ti", "Ti", "Ti", "Ti", "Ti", "Ti", "Ti", "Ti", "Ti", "Ti", "Ti", "Ti", "Ti", "Ti", "Ti", "Ti", "Ti", "Ti", "Ti", "Ti", "Ti", "Ti", "Ti", "Ti", "Ti", "Ti", "Ti", "Ti", "Ti", "Ti", "Ti", "Ti", "Ti", "Ti", "Ti", "Ti", "Ti", "Ti", "Ti", "Ti", "Ti", "Ti", "Ti", "Ti", "Ti"], "cartesian_positions_angstrom": [[-3.863, -5.078, -15.654], [-10.871, -10.964, -14.976], [-7.366, -6.441, -14.757], [-9.209, -4.179, -15.164], [-4.891, -1.879, -14.964], [-6.345, -4.072, -15.034], [-9.448, -8.705, -14.678], [-5.054, -10.695, -14.548], [-2.255, -1.244, -14.6], [-7.806, -1.691, -14.808], [-6.908, -8.79, -13.696], [-4.043, -8.25, -14.259], [-8.287, -11.086, -14.431], [-1.896, -6.319, -13.933], [-3.452, -3.733, -13.62], [-7.85, -4.996, -12.78], [-1.058, -2.696, -12.834], [-5.826, -0.535, -12.875], [-5.213, -6.018, -12.855], [-6.504, -11.251, -12.528], [-10.567, -9.844, -12.39], [-6.549, -2.854, -12.258], [-0.05, -0.394, -12.235], [-2.98, -7.395, -11.855], [-5.214, -9.064, -11.686], [-8.305, -7.323, -11.79], [-3.465, -1.654, -11.858], [-2.025, -4.843, -11.584], [-4.547, -4.027, -11.2], [-8.113, -9.848, -11.104], [-6.008, -7.036, -10.46], [-3.795, -10.594, -10.337], [-7.024, -4.852, -10.136], [-5.72, 0.068, -10.31], [-3.688, -5.929, -9.62], [-6.307, -11.527, -9.844], [-7.711, -1.986, -9.602], [-9.383, -6.33, -9.633], [-10.254, -8.86, -9.756], [-3.996, -1.35, -9.184], [-1.988, -3.114, -9.329], [-7.617, -8.583, -8.586], [-6.42, -4.35, -7.554], [-4.386, -8.401, -8.378], [-10.166, -10.32, -7.505], [-7.872, -0.257, -7.393], [-8.45, -5.762, -7.223], [-5.819, -10.547, -7.379], [-3.997, 0.103, -7.175], [-4.523, -5.889, -7.118], [-2.357, -4.608, -7.19], [-8.308, -7.283, -5.193], [-10.385, -8.88, -5.193], [-4.154, -7.283, -5.193], [-6.231, -8.88, -5.193], [-4.154, -1.363, -5.193], [-6.231, -2.96, -5.193], [-8.308, -1.363, -5.193], [-2.077, -2.96, -5.193], [-8.308, -5.92, -3.116], [-10.385, -10.478, -3.116], [-4.154, -5.92, -3.116], [-6.231, -10.478, -3.116], [-4.154, 0.0, -3.116], [-6.231, -4.557, -3.116], [-8.308, 0.0, -3.116], [-2.077, -4.557, -3.116], [-8.308, -7.283, -1.038], [-10.385, -8.88, -1.038], [-4.154, -7.283, -1.038], [-6.231, -8.88, -1.038], [-4.154, -1.363, -1.038], [-6.231, -2.96, -1.038], [-8.308, -1.363, -1.038], [-2.077, -2.96, -1.038], [-8.308, -5.92, 1.038], [-10.385, -10.478, 1.038], [-4.154, -5.92, 1.038], [-6.231, -10.478, 1.038], [-4.154, 0.0, 1.038], [-6.231, -4.557, 1.038], [-8.308, 0.0, 1.038], [-2.077, -4.557, 1.038], [-8.308, -7.283, 3.116], [-10.385, -8.88, 3.116], [-4.154, -7.283, 3.116], [-6.231, -8.88, 3.116], [-4.154, -1.363, 3.116], [-6.231, -2.96, 3.116], [-8.308, -1.363, 3.116], [-2.077, -2.96, 3.116], [-8.308, -5.92, 5.193], [-10.385, -10.478, 5.193], [-4.154, -5.92, 5.193], [-6.231, -10.478, 5.193], [-4.154, 0.0, 5.193], [-6.231, -4.557, 5.193], [-8.308, 0.0, 5.193], [-2.077, -4.557, 5.193], [-8.422, -7.556, 7.088], [-3.343, -6.987, 7.281], [-4.082, -1.136, 7.419], [-2.105, -3.008, 7.225], [-5.833, -6.712, 7.936], [-6.652, -9.696, 7.671], [-10.674, -9.548, 7.756], [-6.257, -3.166, 7.563], [-8.355, -1.265, 7.494], [-8.25, -5.607, 8.508], [-3.391, -4.975, 8.896], [-2.091, -0.406, 9.088], [-4.845, 0.69, 9.61], [-4.447, -10.404, 9.552], [-3.544, -8.314, 10.728], [-8.886, -3.449, 9.563], [-3.874, -2.484, 9.619], [-9.005, -8.232, 10.923], [-7.356, -0.899, 9.898], [-6.008, -4.491, 10.027], [-5.843, -7.126, 10.642], [-6.767, -9.543, 10.538], [-2.055, -6.142, 10.704], [-1.476, -1.668, 11.162], [-7.906, -5.694, 11.468], [-4.242, -6.063, 12.263], [-9.933, -9.984, 12.569], [-3.848, -0.785, 12.032], [-0.816, 0.785, 12.089], [-10.043, -7.082, 13.252], [-7.5, -3.019, 11.854], [-4.757, -3.307, 12.046], [-3.869, -8.775, 13.232], [-6.86, -7.697, 13.024], [-2.145, -3.987, 12.076], [-6.766, -0.492, 12.51], [-7.317, -10.319, 13.035], [-0.957, -2.009, 13.848], [-5.629, -9.369, 15.079], [-8.543, -4.75, 13.9], [-4.198, -6.948, 15.171], [-10.781, -9.226, 15.423], [-5.88, -4.84, 13.843], [-5.042, 0.207, 14.69], [-3.647, -2.427, 14.406], [-6.931, -6.718, 15.624], [-6.364, -2.279, 14.325], [-7.902, 0.34, 14.72], [-9.71, -6.615, 15.938], [-2.308, -0.129, 14.881], [-8.353, -8.915, 15.049], [-2.909, -4.85, 14.598], [-9.305, -5.458, 18.245], [-3.843, -5.623, 17.717], [-10.809, -7.99, 17.985], [-6.609, -5.606, 17.984], [-5.356, -8.11, 17.582], [-4.011, -10.489, 17.352], [-8.154, -8.09, 17.75], [-6.835, -10.551, 17.332], [-1.005, -1.171, 17.167], [-9.491, -10.694, 17.606], [-3.993, -1.195, 17.002], [-2.452, -3.369, 16.872], [-6.65, -1.115, 16.797], [-5.231, -3.74, 16.404], [-8.022, -3.632, 16.197], [-9.613, -7.288, 20.651], [-4.05, -7.44, 19.973], [-10.802, -9.878, 20.068], [-6.814, -7.231, 20.163], [-5.284, -10.06, 19.858], [-7.964, -0.569, 19.502], [-7.991, -9.786, 20.06], [-2.624, -0.535, 19.6], [-1.412, -2.914, 19.49], [-5.367, -0.406, 20.111], [-4.349, -2.842, 19.167], [-2.766, -5.058, 20.178], [-7.084, -3.114, 18.709], [-5.444, -4.874, 20.531], [-8.242, -4.863, 20.674]]}, "structure_relaxed_in_r2scan": {"lattice_angstrom": [[-8.308, 0.0, 0.0], [-4.154, -11.84, 0.0], [-2.673, 1.879, 37.219]], "species": ["Ti", "Ti", "Ti", "Ti", "Ti", "Ti", "Ti", "Ti", "Ti", "Ti", "Ti", "Ti", "Ti", "Ti", "Ti", "Ga", "As", "As", "Ti", "As", "Ti", "Ti", "Ti", "Ga", "Ti", "Ti", "Ti", "Ti", "As", "Ga", "As", "As", "Ti", "Ti", "Ti", "Ti", "In", "As", "Ti", "As", "In", "In", "As", "In", "As", "Ga", "Ga", "As", "Ga", "Ga", "As", "As", "In", "As", "In", "As", "In", "As", "In", "Ga", "As", "Ga", "As", "Ga", "As", "Ga", "As", "As", "In", "As", "In", "As", "In", "As", "In", "Ga", "As", "Ga", "As", "Ga", "As", "Ga", "As", "As", "In", "As", "In", "As", "In", "As", "In", "Ga", "As", "Ga", "As", "Ga", "As", "Ga", "As", "As", "As", "As", "In", "In", "In", "In", "In", "As", "Ga", "Ga", "Ti", "In", "Ga", "Ti", "Ti", "Ti", "Ga", "Ti", "Ti", "As", "Ti", "As", "As", "Ti", "Ti", "Ti", "Ti", "Ti", "Ti", "Ti", "As", "As", "Ti", "Ti", "As", "As", "Ti", "Ti", "Ti", "Ti", "Ti", "Ti", "Ti", "Ti", "Ti", "Ti", "Ti", "Ti", "Ti", "Ti", "Ti", "Ti", "Ti", "Ti", "Ti", "Ti", "Ti", "Ti", "Ti", "Ti", "Ti", "Ti", "Ti", "Ti", "Ti", "Ti", "Ti", "Ti", "Ti", "Ti", "Ti", "Ti", "Ti", "Ti", "Ti", "Ti", "Ti", "Ti", "Ti", "Ti", "Ti"], "cartesian_positions_angstrom": [[-3.928, -4.813, -15.801], [-10.787, -10.677, -15.113], [-7.263, -6.25, -14.771], [-9.335, -3.988, -15.33], [-4.936, -1.752, -15.067], [-6.513, -3.874, -15.338], [-9.409, -8.54, -14.754], [-5.016, -10.537, -14.624], [-2.303, -1.119, -14.816], [-7.824, -1.478, -14.937], [-6.891, -8.593, -13.702], [-4.109, -8.042, -14.288], [-8.214, -10.945, -14.529], [-1.916, -6.139, -14.045], [-3.539, -3.582, -13.64], [-7.945, -4.8, -12.871], [-1.124, -2.513, -12.971], [-5.853, -0.336, -13.039], [-5.289, -5.848, -12.893], [-6.49, -11.075, -12.612], [-10.558, -9.657, -12.475], [-6.556, -2.692, -12.409], [-0.087, -0.263, -12.339], [-2.971, -7.204, -11.894], [-5.136, -8.883, -11.718], [-8.398, -7.171, -11.838], [-3.594, -1.42, -12.043], [-2.055, -4.638, -11.654], [-4.614, -3.851, -11.27], [-8.093, -9.705, -11.146], [-6.074, -6.852, -10.508], [-3.707, -10.508, -10.432], [-7.062, -4.638, -10.235], [-5.673, 0.089, -10.488], [-3.8, -5.721, -9.65], [-6.166, -11.371, -9.928], [-7.921, -1.786, -9.806], [-9.499, -6.194, -9.754], [-10.218, -8.705, -9.75], [-3.887, -1.193, -9.262], [-2.038, -3.116, -9.246], [-7.575, -8.428, -8.664], [-6.395, -4.353, -7.574], [-4.421, -8.321, -8.537], [-10.198, -10.263, -7.519], [-7.922, -0.248, -7.467], [-8.348, -5.908, -7.313], [-5.863, -10.463, -7.389], [-4.026, 0.147, -7.185], [-4.506, -5.888, -7.102], [-2.284, -4.681, -7.135], [-8.308, -7.283, -5.193], [-10.385, -8.88, -5.193], [-4.154, -7.283, -5.193], [-6.231, -8.88, -5.193], [-4.154, -1.363, -5.193], [-6.231, -2.96, -5.193], [-8.308, -1.363, -5.193], [-2.077, -2.96, -5.193], [-8.308, -5.92, -3.116], [-10.385, -10.478, -3.116], [-4.154, -5.92, -3.116], [-6.231, -10.478, -3.116], [-4.154, 0.0, -3.116], [-6.231, -4.557, -3.116], [-8.308, 0.0, -3.116], [-2.077, -4.557, -3.116], [-8.308, -7.283, -1.038], [-10.385, -8.88, -1.038], [-4.154, -7.283, -1.038], [-6.231, -8.88, -1.038], [-4.154, -1.363, -1.038], [-6.231, -2.96, -1.038], [-8.308, -1.363, -1.038], [-2.077, -2.96, -1.038], [-8.308, -5.92, 1.038], [-10.385, -10.478, 1.038], [-4.154, -5.92, 1.038], [-6.231, -10.478, 1.038], [-4.154, 0.0, 1.038], [-6.231, -4.557, 1.038], [-8.308, 0.0, 1.038], [-2.077, -4.557, 1.038], [-8.308, -7.283, 3.116], [-10.385, -8.88, 3.116], [-4.154, -7.283, 3.116], [-6.231, -8.88, 3.116], [-4.154, -1.363, 3.116], [-6.231, -2.96, 3.116], [-8.308, -1.363, 3.116], [-2.077, -2.96, 3.116], [-8.308, -5.92, 5.193], [-10.385, -10.478, 5.193], [-4.154, -5.92, 5.193], [-6.231, -10.478, 5.193], [-4.154, 0.0, 5.193], [-6.231, -4.557, 5.193], [-8.308, 0.0, 5.193], [-2.077, -4.557, 5.193], [-8.716, -7.33, 7.099], [-3.756, -7.217, 7.215], [-3.945, -1.309, 7.35], [-1.96, -3.401, 7.543], [-6.242, -7.444, 7.966], [-6.661, -10.239, 7.774], [-10.507, -9.53, 7.782], [-6.199, -3.233, 7.483], [-8.302, -1.073, 7.747], [-8.391, -5.474, 8.625], [-3.65, -5.355, 8.828], [-2.1, -0.81, 9.351], [-4.714, 0.676, 9.806], [-4.396, -10.706, 9.48], [-3.275, -8.75, 10.71], [-8.233, -3.091, 9.486], [-4.109, -2.724, 9.45], [-8.75, -8.465, 11.157], [-7.067, -0.78, 10.359], [-5.956, -4.678, 9.981], [-5.64, -7.358, 10.541], [-6.527, -9.719, 10.511], [-1.879, -6.48, 10.508], [-0.998, -1.703, 11.435], [-7.766, -5.834, 11.399], [-4.02, -6.111, 11.864], [-9.985, -10.214, 12.65], [-3.45, -0.888, 11.986], [-0.634, 0.716, 12.307], [-9.981, -7.147, 13.169], [-7.18, -3.186, 12.054], [-4.354, -3.497, 11.921], [-3.835, -8.697, 13.189], [-6.568, -7.793, 12.98], [-1.722, -4.17, 11.821], [-6.293, -0.87, 12.896], [-7.234, -10.381, 13.08], [-1.264, -2.287, 13.981], [-5.552, -9.458, 15.059], [-8.478, -4.91, 13.916], [-4.24, -6.816, 15.008], [-10.819, -9.302, 15.394], [-5.794, -4.898, 13.658], [-5.003, 0.199, 14.862], [-4.178, -2.42, 14.279], [-6.879, -6.666, 15.601], [-6.946, -2.5, 14.895], [-7.885, 0.097, 14.91], [-9.745, -6.551, 15.95], [-2.355, -0.221, 14.987], [-8.313, -8.924, 15.054], [-2.913, -4.86, 14.123], [-9.321, -5.92, 18.521], [-3.694, -5.653, 17.806], [-10.619, -8.189, 17.991], [-6.478, -5.813, 18.218], [-5.139, -8.129, 17.412], [-3.911, -10.613, 17.435], [-7.959, -8.223, 17.773], [-6.625, -10.651, 17.406], [-0.813, -1.435, 17.002], [-9.263, -10.703, 17.511], [-3.904, -1.502, 16.962], [-2.384, -3.602, 16.422], [-6.5, -1.024, 17.115], [-5.198, -4.127, 16.245], [-8.163, -4.256, 16.58], [-9.4, -7.524, 20.838], [-3.858, -7.608, 19.894], [-10.786, -10.175, 20.024], [-6.626, -7.558, 20.209], [-5.262, -10.161, 19.878], [-8.065, -0.773, 19.537], [-7.981, -10.018, 20.107], [-2.535, -0.771, 19.678], [-1.212, -3.154, 19.222], [-5.305, -0.769, 19.901], [-4.05, -3.126, 19.188], [-2.655, -5.246, 20.411], [-6.71, -3.162, 18.68], [-5.247, -5.234, 20.678], [-7.975, -5.118, 20.652]]}}, {"contact_face": "(0001)", "contact_strains_percent": [5.6, -6.4], "area_angstrom2": 73.8, "formula": "As36Ga18In15Ti59", "electron_barrier_eV": -0.25, "hole_barrier_eV": 0.76, "interface_energy_J_per_m2": -0.62, "rough_electron_barriers_at_the_semiconductors_upper_and_lower_faces_from_the_field_in_its_middle_eV": [-0.52, 0.03], "k_mesh": [4, 2, 1], "largest_force_eV_per_angstrom": 0.114, "relaxation_settled": true, "thickest_mixed_layer_angstrom": 4.1, "contact_atoms": 59, "contact_atoms_over_3.6_angstrom_from_the_semiconductors": 25, "structure_from_the_learned_potential": {"lattice_angstrom": [[0.0, 5.92, 0.0], [-12.462, 0.0, 0.0], [5.262, -2.236, 36.384]], "species": ["Ti", "Ti", "Ti", "Ti", "Ti", "Ti", "Ti", "Ti", "Ti", "Ti", "As", "As", "Ga", "Ti", "Ti", "Ti", "Ti", "Ti", "Ti", "Ti", "Ti", "As", "Ti", "Ti", "Ga", "Ga", "As", "In", "Ti", "In", "As", "As", "In", "Ga", "As", "As", "Ga", "Ga", "As", "As", "In", "As", "In", "As", "In", "Ga", "As", "Ga", "As", "Ga", "As", "As", "In", "As", "In", "As", "In", "Ga", "As", "Ga", "As", "Ga", "As", "As", "In", "As", "In", "As", "In", "Ga", "As", "Ga", "As", "Ga", "As", "As", "As", "As", "In", "In", "In", "Ga", "Ga", "As", "As", "Ga", "As", "As", "Ti", "Ti", "Ti", "Ti", "Ti", "Ti", "Ti", "Ti", "As", "As", "Ti", "Ti", "Ti", "Ti", "Ti", "Ti", "Ti", "Ti", "Ti", "Ti", "Ti", "Ti", "Ti", "Ti", "Ti", "Ti", "Ti", "Ti", "Ti", "Ti", "Ti", "Ti", "Ti", "Ti", "Ti", "Ti", "Ti", "Ti", "Ti", "Ti"], "cartesian_positions_angstrom": [[-10.771, 4.129, -16.185], [-0.724, 5.466, -15.77], [-3.014, 3.787, -15.613], [-7.999, 2.161, -15.261], [-3.244, 1.041, -15.519], [-5.865, 5.491, -15.412], [-5.322, 2.619, -15.077], [-0.474, 2.497, -15.182], [-8.663, 5.159, -14.795], [-10.619, 0.988, -15.581], [-10.279, 3.057, -13.9], [-1.437, 4.105, -13.417], [-1.41, 0.794, -13.443], [-3.873, 5.261, -13.403], [-6.896, 3.917, -13.205], [-11.55, 5.259, -13.506], [-6.234, 0.941, -13.04], [-3.347, 2.405, -12.932], [-9.295, 1.004, -12.699], [-12.185, 2.491, -12.02], [-5.035, 3.925, -11.219], [-7.627, 2.344, -11.277], [-9.716, 4.208, -11.56], [-1.725, 5.33, -11.149], [-4.347, 0.739, -11.092], [-7.366, 5.426, -11.002], [-11.292, 0.336, -11.091], [-2.164, 2.402, -10.104], [-9.801, 2.095, -9.823], [-11.998, 4.036, -9.404], [-3.595, 4.915, -9.389], [-8.694, 4.395, -9.034], [-6.311, 3.031, -8.944], [-0.005, 5.823, -7.337], [-1.975, 1.523, -7.445], [-10.49, 1.496, -7.415], [-3.973, 6.015, -7.18], [-8.499, 5.982, -7.153], [-6.24, 1.188, -7.163], [-8.308, 4.557, -5.193], [-10.385, 2.96, -5.193], [-4.154, 4.557, -5.193], [-6.231, 2.96, -5.193], [-12.462, 4.557, -5.193], [-2.077, 2.96, -5.193], [-8.308, 0.0, -3.116], [-10.385, 1.363, -3.116], [-4.154, 0.0, -3.116], [-6.231, 1.363, -3.116], [-12.462, 0.0, -3.116], [-2.077, 1.363, -3.116], [-8.308, 4.557, -1.038], [-10.385, 2.96, -1.038], [-4.154, 4.557, -1.038], [-6.231, 2.96, -1.038], [-12.462, 4.557, -1.038], [-2.077, 2.96, -1.038], [-8.308, 0.0, 1.038], [-10.385, 1.363, 1.038], [-4.154, 0.0, 1.038], [-6.231, 1.363, 1.038], [-12.462, 0.0, 1.038], [-2.077, 1.363, 1.038], [-8.308, 4.557, 3.116], [-10.385, 2.96, 3.116], [-4.154, 4.557, 3.116], [-6.231, 2.96, 3.116], [-12.462, 4.557, 3.116], [-2.077, 2.96, 3.116], [-8.308, 0.0, 5.193], [-10.385, 1.363, 5.193], [-4.154, 0.0, 5.193], [-6.231, 1.363, 5.193], [-12.462, 0.0, 5.193], [-2.077, 1.363, 5.193], [-8.278, 4.537, 7.205], [-0.079, 4.542, 7.253], [-4.169, 4.59, 7.335], [-2.16, 2.94, 7.216], [-10.409, 3.022, 7.226], [-6.185, 2.888, 7.379], [-8.387, 6.106, 9.088], [-0.322, 5.819, 9.326], [-6.284, 1.343, 9.602], [-10.654, 1.416, 9.35], [-3.346, 5.181, 9.595], [-2.385, 1.949, 9.677], [-8.476, 4.2, 10.686], [-12.508, 1.809, 11.346], [-4.454, 1.393, 11.417], [-7.044, 2.566, 11.858], [-1.811, 6.128, 11.578], [-10.135, 5.892, 11.434], [-6.789, 5.672, 11.709], [-2.381, 3.475, 11.659], [-10.258, 2.832, 11.519], [-12.339, 4.387, 11.818], [-4.887, 3.966, 11.84], [-11.573, 6.172, 13.753], [-3.852, 5.563, 13.623], [-8.989, 1.531, 13.62], [-8.82, 4.544, 13.55], [-1.518, 1.641, 13.982], [-6.227, 0.858, 14.07], [-3.97, 2.642, 13.975], [-11.391, 3.152, 14.001], [-1.452, 4.542, 14.082], [-6.278, 3.969, 14.119], [-7.45, 2.243, 15.916], [-7.479, 5.339, 16.137], [-9.715, 3.497, 16.211], [-9.854, 0.49, 16.063], [-12.228, 4.764, 16.232], [-2.282, 3.208, 16.434], [-12.279, 1.794, 16.246], [-2.297, 6.216, 16.285], [-4.686, 4.703, 16.208], [-4.802, 1.746, 16.528], [-8.82, 1.814, 18.4], [-8.947, 4.847, 18.565], [-11.4, 3.142, 18.643], [-11.385, 6.162, 18.544], [-1.336, 4.739, 18.787], [-3.726, 3.396, 18.843], [-1.443, 1.66, 18.826], [-3.82, 6.157, 18.577], [-6.459, 3.522, 18.126], [-6.516, 0.28, 18.496]]}, "structure_relaxed_in_r2scan": {"lattice_angstrom": [[0.0, 5.92, 0.0], [-12.462, 0.0, 0.0], [5.4, -2.159, 36.375]], "species": ["Ti", "Ti", "Ti", "Ti", "Ti", "Ti", "Ti", "Ti", "Ti", "Ti", "As", "As", "Ga", "Ti", "Ti", "Ti", "Ti", "Ti", "Ti", "Ti", "Ti", "As", "Ti", "Ti", "Ga", "Ga", "As", "In", "Ti", "In", "As", "As", "In", "Ga", "As", "As", "Ga", "Ga", "As", "As", "In", "As", "In", "As", "In", "Ga", "As", "Ga", "As", "Ga", "As", "As", "In", "As", "In", "As", "In", "Ga", "As", "Ga", "As", "Ga", "As", "As", "In", "As", "In", "As", "In", "Ga", "As", "Ga", "As", "Ga", "As", "As", "As", "As", "In", "In", "In", "Ga", "Ga", "As", "As", "Ga", "As", "As", "Ti", "Ti", "Ti", "Ti", "Ti", "Ti", "Ti", "Ti", "As", "As", "Ti", "Ti", "Ti", "Ti", "Ti", "Ti", "Ti", "Ti", "Ti", "Ti", "Ti", "Ti", "Ti", "Ti", "Ti", "Ti", "Ti", "Ti", "Ti", "Ti", "Ti", "Ti", "Ti", "Ti", "Ti", "Ti", "Ti", "Ti", "Ti", "Ti"], "cartesian_positions_angstrom": [[-10.87, 4.105, -16.105], [-0.822, 5.501, -15.819], [-3.206, 3.944, -15.603], [-7.913, 2.143, -15.345], [-3.369, 1.018, -15.526], [-5.89, 5.552, -15.445], [-5.344, 2.802, -14.849], [-0.85, 2.487, -15.563], [-8.646, 5.252, -14.943], [-10.714, 1.083, -15.432], [-9.903, 3.166, -13.884], [-1.361, 4.099, -13.521], [-1.34, 0.821, -13.518], [-3.807, 5.31, -13.329], [-7.197, 3.942, -13.178], [-11.446, 5.236, -13.455], [-6.216, 0.92, -12.995], [-3.238, 2.456, -12.906], [-9.272, 1.002, -12.738], [-11.984, 2.475, -12.242], [-5.088, 3.981, -11.309], [-7.611, 2.311, -11.212], [-9.78, 4.165, -11.489], [-1.697, 5.291, -11.222], [-4.284, 0.796, -11.091], [-7.437, 5.443, -10.974], [-11.28, 0.367, -11.038], [-2.084, 2.412, -10.098], [-9.754, 2.114, -9.775], [-11.969, 4.043, -9.418], [-3.616, 4.926, -9.437], [-8.612, 4.358, -8.974], [-6.158, 3.035, -8.961], [-0.009, 5.802, -7.363], [-1.977, 1.51, -7.436], [-10.515, 1.488, -7.394], [-3.978, 5.999, -7.212], [-8.497, 6.002, -7.161], [-6.235, 1.198, -7.165], [-8.308, 4.557, -5.193], [-10.385, 2.96, -5.193], [-4.154, 4.557, -5.193], [-6.231, 2.96, -5.193], [-12.462, 4.557, -5.193], [-2.077, 2.96, -5.193], [-8.308, 0.0, -3.116], [-10.385, 1.363, -3.116], [-4.154, 0.0, -3.116], [-6.231, 1.363, -3.116], [-12.462, 0.0, -3.116], [-2.077, 1.363, -3.116], [-8.308, 4.557, -1.038], [-10.385, 2.96, -1.038], [-4.154, 4.557, -1.038], [-6.231, 2.96, -1.038], [-12.462, 4.557, -1.038], [-2.077, 2.96, -1.038], [-8.308, 0.0, 1.038], [-10.385, 1.363, 1.038], [-4.154, 0.0, 1.038], [-6.231, 1.363, 1.038], [-12.462, 0.0, 1.038], [-2.077, 1.363, 1.038], [-8.308, 4.557, 3.116], [-10.385, 2.96, 3.116], [-4.154, 4.557, 3.116], [-6.231, 2.96, 3.116], [-12.462, 4.557, 3.116], [-2.077, 2.96, 3.116], [-8.308, 0.0, 5.193], [-10.385, 1.363, 5.193], [-4.154, 0.0, 5.193], [-6.231, 1.363, 5.193], [-12.462, 0.0, 5.193], [-2.077, 1.363, 5.193], [-8.267, 4.552, 7.228], [-0.064, 4.558, 7.254], [-4.164, 4.595, 7.321], [-2.14, 2.956, 7.209], [-10.395, 3.033, 7.229], [-6.184, 2.882, 7.39], [-8.387, 6.115, 9.141], [-0.346, 5.857, 9.327], [-6.199, 1.24, 9.531], [-10.667, 1.438, 9.332], [-3.378, 5.256, 9.598], [-2.36, 2.011, 9.67], [-8.448, 4.145, 10.68], [-12.526, 1.846, 11.342], [-4.46, 1.366, 11.444], [-7.038, 2.442, 11.798], [-1.918, 6.134, 11.62], [-10.027, 5.926, 11.424], [-6.755, 5.594, 11.73], [-2.356, 3.474, 11.657], [-10.237, 2.821, 11.537], [-12.295, 4.492, 11.733], [-4.9, 3.857, 11.933], [-11.507, 6.243, 13.708], [-3.827, 5.513, 13.569], [-8.9, 1.534, 13.629], [-8.81, 4.518, 13.546], [-1.454, 1.689, 13.913], [-6.22, 0.691, 14.135], [-3.947, 2.455, 14.018], [-11.449, 3.2, 13.9], [-1.404, 4.607, 14.047], [-6.306, 3.764, 14.175], [-7.452, 2.088, 16.046], [-7.491, 5.163, 16.116], [-9.761, 3.4, 16.106], [-9.909, 0.433, 16.088], [-12.246, 4.878, 16.23], [-2.308, 3.268, 16.322], [-12.319, 1.826, 16.231], [-2.356, 6.293, 16.228], [-4.736, 4.799, 16.225], [-4.795, 1.871, 16.588], [-8.854, 1.84, 18.428], [-8.98, 4.866, 18.46], [-11.402, 3.269, 18.495], [-11.477, 6.28, 18.642], [-1.365, 4.795, 18.673], [-3.779, 3.556, 18.754], [-1.485, 1.831, 18.737], [-3.818, 6.284, 18.614], [-6.474, 3.579, 18.21], [-6.491, 0.336, 18.447]]}}], "notes_on_the_results": {"notes": ["in cells 1 and 3 the two interfaces together are rich in the semiconductor's anions, as the search could choose among a face's endings and add atoms; a real contact with fewer to draw on could have another barrier", "in cells 2 and 3 part of the thin contact has sheared or left its crystal's sites, and the interface energy includes what that gained", "at electron barriers under 0.17 eV the Fermi level is inside r²SCAN's own conduction band, whose electrons may hold the barrier up", "in all of its cells the two crystals have mixed, so the interface isn't abrupt: the barrier there is that of the mixed layer found, and not of the contact's own crystal and face, and the interface energy includes the heat of that reaction, as far as this thin cell and short search let it go", "the search could add or remove atoms at the chemical potentials given, as if from a reservoir, and the interface energy includes what that gained; had the two crystals been their only source, with pure elements left over or the alloy's proportions shifted, the same cells would give −0.80 J/m², or less if those elements reacted in turn", "the calculated gap is 0.2 to 0.4 eV narrower than the measured one"]}, "run_times": ["structure search with the learned potential PET-MAD, 3 runs (128 to 181 atoms): 761 to 1,041 s each on 16 vCPUs (AMD EPYC).", "r²SCAN relaxation in our DFT code, 2 runs (128 to 161 atoms): 726 to 1,632 s each on 16 vCPUs (Intel Xeon).", "r²SCAN single point in our DFT code (161 atoms): 284 s on 60 vCPUs (AMD EPYC).", "r²SCAN relaxation in our DFT code (181 atoms): 1,005 s on 60 vCPUs (AMD EPYC).", "r²SCAN single point in our DFT code (181 atoms): 185 s on 60 vCPUs (AMD EPYC).", "r²SCAN single point in our DFT code (128 atoms): 122 s on 16 vCPUs (Intel Xeon)."]}